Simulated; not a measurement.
{"formula": "CrRh4Pt", "space_group": "Pmmm", "property": "altermagnetism and spin splitting", "method": {"name": "r²SCAN", "program": "dft", "known_error": "Its classing of a given order agreed with a second analysis for all 137 antiferromagnets in our tests, so it is as sure as the calculated order and structure."}, "notes": ["In the calculated order, spins are opposed in all of the Cr–Cr pairs at 2.70 Å and in none at 3.81 Å. The real crystal's pattern can be another.", "The values leave out spin–orbit coupling.", "The remaining notes are on the crystal's structure and ground state.", "r²SCAN puts the magnetic metals Cr, Fe and Co too low in energy beside many of their compounds, so one that has been made can seem unstable, most of all where that element is among its competing phases.", "r²SCAN can give a metal moments that are too large, or that the real one lacks, and can choose the wrong order."], "structure": {"cell": {"a": 2.703, "b": 3.806, "c": 8.097}, "sites": [["Cr", "1a", 0, 0, 0], ["Rh", "2q", 0, 0, 0.3246], ["Rh", "2t", 0.5, 0.5, 0.1609], ["Pt", "1h", 0.5, 0.5, 0.5]], "relaxed_in": "r²SCAN", "starting_structure": "a calculated one from the Alexandria database"}, "values": {"is_altermagnet": false, "largest_spin_moment_within_a_sphere_μB": 2.64}, "ground_state": {"method": "r²SCAN", "program": "dft", "energy_above_hull_meV_per_atom": 72, "magnetic_order": "antiferromagnetic"}, "notes_on_the_results": {"notes": ["It isn't an altermagnet, since a translation takes one spin's atoms to the other's, which makes the two spins' bands the same at every k-point. None of the orders that were searched is one."]}}